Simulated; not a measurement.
{"title": "The resistivity that dilute C adds to W", "method": "Plane-wave PAW DFT in our DFT code, at 570 eV with a Fermi–Dirac smearing of 0.1 eV. In a small cell of 64 sites, r²SCAN relaxed each defect from one or more shaken starts with no symmetry, and the lowest end was searched for lower electronic and magnetic states in each functional but LAK, which is run without spin, and only where r²SCAN finds no moment. A moment that gains under 0.01 eV is dropped. That form, and up to two within 0.2 eV of it, were then relaxed with their symmetry held in a large cell of 216 sites at the crystal's own lattice, which chose between them. The resistivity is that of a lone defect in the infinite metal, to all orders in the large cell's self-consistent potential (on 3×3×3 k-points), and is averaged over its equivalent sites and orientations. One at.% is one defect for each 100 of the crystal's atoms. PBEsol, RPBE and LAK take the same structure, scaled to their own volume of the crystal. It's the cold, dilute limit, with no phonons, clusters or Kondo effect, and with no spin–orbit coupling unless that is named.", "our tests": "In our r²SCAN tests on about ten symmetric defects in six good metals, a denser mesh or a smearing of 0.04 eV changed the resistivity by at most 2%, and a cell of half the size by at most 4% (or 5% for one very weak scatterer). On 28 impurities' places, about twice as many fresh starts of the same kinds found nothing lower by more than about 0.01 eV, but other kinds of start often did. The functionals' spread is no bound on the error. Every guest between the sites also had a separate search, which began with it in a host atom's place. That found a lower form for about one in twelve, all in compounds, and their records give that form or tell of it. About half of all the guests between the sites also had a wider search in VASP, which led to a form lower than ours for about 4% of them, so some of the rest probably have one too. Where H, B, C, N, O, F, P, S, Cl or Ar stands for a host atom, it was also searched from farther off that site. That found a lower form or pair at about one site in five, as their records say. Other guests had that search only in a few roomy hosts. About 600 of the searched sites also had a wider search in VASP, which led to a still lower form or pair at about 4% of them, so some of the rest probably have one too.", "lab check": "This method passed its lab check on elemental metals. The main method differed from the measured residual resistivities of 67 solutes and vacancies, in 12 elemental metals, by 30% on average, where our limit for passing is 35%. The 6 vacancies were off by a factor of 1.6 on average (5 too high), and the 12 solutes in cobalt by a factor of 1.6 on average (11 too low). The worst was a magnetic solute, too low by a factor of 4.9 in r²SCAN, but within a quarter in three other functionals. The main method differed from 6 less certain values, among them Ru's only two, by a factor of 2.3 on average. We found no measurement for Rh, Ir or a compound.", "host": {"formula": "W", "structure": "bcc", "space group": "Im-3m (229)", "a, b and c in r²SCAN, Å": [3.169, 3.169, 3.169]}, "defects": [{"defect": "C between the sites", "the added resistivity in the dilute limit, in µΩ·cm per at.%, as a mean over directions": {"r²SCAN": 7.76, "PBEsol": 7.06, "RPBE": 8.09, "LAK": 8.85}, "the methods' range, as % of their mean": 23, "that resistivity from the small cell, in r²SCAN": {"relaxed": 7.68, "relaxed, with spin–orbit coupling": 9.11}, "the relaxed defect, in r²SCAN": {"nearest atoms' distances from it, Å (and those of their sites in the perfect crystal)": ["2 W at 1.94 (1.58)", "4 W at 2.20 (2.24)"], "largest move of a host atom, Å": 0.35, "swelling of the crystal at a fixed number of sites, Å³, from the stress": 8.5, "Bader charge, e": -1.73}, "search": {"starts": 3, "of which ended in this form": 3}, "doubts": ["Some of these results are doubtful; see the notes after them."], "notes_on_the_results": {"doubts": ["Spin–orbit coupling, which these values lack, raises the small cell's by 19%."]}}, {"defect": "C bound to a vacancy on the W site", "the added resistivity in the dilute limit, in µΩ·cm per at.%, as a mean over directions": {"r²SCAN": 12.8, "PBEsol": 10.6, "RPBE": 12.0, "LAK": 17.5}, "the methods' range, as % of their mean": 52, "that resistivity from the small cell, in r²SCAN": {"relaxed": 12.9, "with the host's atoms left on their sites": 13.3, "relaxed, with spin–orbit coupling": 17.2}, "the relaxed defect, in r²SCAN": {"nearest atoms' distances from it, Å (and those of their sites in the perfect crystal)": ["1 W at 2.12 (1.86)", "4 W at 2.14 (2.26)"], "largest move of a host atom, Å": 0.26, "distance from the site's middle, Å": 1.31, "swelling of the crystal at a fixed number of sites, Å³, from the stress": -2.8, "Bader charge, e": -1.48}, "search": {"starts": 4, "of which ended in this form": 4}, "doubts": ["Some of these results are doubtful; see the notes after them."], "notes_on_the_results": {"doubts": ["Spin–orbit coupling, which these values lack, raises the small cell's by 33%."]}}], "where it sits": {"about": "Each place's energy over the lowest one's, in eV, with any host atom that it replaces returned to the crystal. Vibrations are left out, and this doesn't say how much dissolves.", "between the sites": {"r²SCAN": 0.0, "PBEsol": 0.0, "RPBE": 0.0}, "bound to a vacancy on the W site": {"r²SCAN": 1.5, "PBEsol": 1.36, "RPBE": 1.29}}, "series": ["The resistivity of C between the sites in conductors for wiring", "The resistivity of foreign atoms between the sites of W", "The resistivity of C in place of an atom in conductors for wiring", "The resistivity of foreign atoms on the W site of W"], "structures, in r²SCAN": {"crystal": {"primitive vectors, Å": [[-1.5845, 1.5845, 1.5845], [1.5845, -1.5845, 1.5845], [1.5845, 1.5845, -1.5845]], "atoms, Å": ["W 0 0 0"], "supercell, in primitive vectors": [[6, 0, 0], [0, 6, 0], [0, 0, 6]]}, "C between the sites": {"place in the crystal, Å": [1.584, 1.584, 0.0], "nearest atoms, from there": ["C 0 0 0", "W 0 0 -1.937", "W 0 0 1.937", "W -1.553 -1.553 0", "W 1.553 -1.553 0", "W -1.553 1.553 0", "W 1.553 1.553 0", "W 0 -3.169 1.61", "W 3.169 0 -1.61", "W -3.169 0 -1.61", "W -3.169 0 1.61", "W 0 3.169 -1.61", "W 3.169 0 1.61", "W 0 3.169 1.61", "W 0 -3.169 -1.61", "W 1.613 1.613 -3.225", "W -1.613 1.613 -3.225", "W -1.613 -1.613 3.225", "W 1.613 -1.613 3.225", "W -1.613 1.613 3.225", "W 1.613 1.613 3.225", "W 1.613 -1.613 -3.225", "W -1.613 -1.613 -3.225"]}, "C bound to a vacancy on the W site": {"place in the crystal, Å": [0.0, 0.0, 0.0], "nearest atoms, from there": ["C 0 1.31 0", "W 1.502 1.535 -1.502", "W -1.502 1.535 -1.502", "W -1.502 1.535 1.502", "W 1.502 1.535 1.502", "W -1.579 -1.593 1.579", "W 1.579 -1.593 1.579", "W 1.579 -1.593 -1.579", "W -1.579 -1.593 -1.579", "W 0 -3.145 0", "W 3.166 -0.033 0", "W -3.166 -0.033 0", "W 0 -0.033 3.166", "W 0 -0.033 -3.166", "W 0 3.431 0", "W -3.159 -0.007 3.159", "W 3.159 -0.007 3.159", "W 3.159 -0.007 -3.159", "W -3.159 -0.007 -3.159", "W 0 3.167 -3.155", "W 3.155 3.167 0", "W -3.155 3.167 0", "W 0 3.167 3.155", "W 0 -3.175 3.165", "W 0 -3.175 -3.165", "W 3.165 -3.175 0", "W -3.165 -3.175 0"]}}, "run_times": ["r²SCAN relaxation of the perfect crystal in our DFT code (1 atoms): 5 s on 8 vCPUs (AMD EPYC).", "r²SCAN relaxations from several starts, without symmetry, in our DFT code, 2 runs (64 to 65 atoms): 1,240 to 1,249 s each on 16 vCPUs (AMD EPYC).", "r²SCAN search for lower electronic states in our DFT code, 2 runs (64 to 65 atoms): 716 to 1,727 s each on 16 vCPUs (AMD EPYC).", "PBEsol stresses of the perfect crystal, for its volume, in our DFT code (1 atoms): 7 s on 8 vCPUs (AMD EPYC).", "PBEsol search for lower electronic states in our DFT code, 2 runs (64 to 65 atoms): 263 to 700 s each on 16 vCPUs (AMD EPYC, Intel Xeon).", "RPBE stresses of the perfect crystal, for its volume, in our DFT code (1 atoms): 7 s on 8 vCPUs (AMD EPYC).", "RPBE search for lower electronic states in our DFT code, 2 runs (64 to 65 atoms): 298 to 655 s each on 16 vCPUs (AMD EPYC).", "r²SCAN relaxation in our DFT code, 2 runs (216 to 217 atoms): 350 to 879 s each on 16 vCPUs (AMD EPYC).", "r²SCAN residual resistivity in our DFT code, 5 runs (64 to 217 atoms): 87 to 627 s each on 16 vCPUs (AMD EPYC).", "PBEsol residual resistivity in our DFT code (217 atoms): 430 s on 16 vCPUs (AMD EPYC).", "RPBE residual resistivity in our DFT code, 2 runs (216 to 217 atoms): 465 to 583 s each on 16 vCPUs (AMD EPYC).", "LAK stresses of the perfect crystal, for its volume, in our DFT code (1 atoms): 7 s on 8 vCPUs (AMD EPYC).", "LAK residual resistivity in our DFT code, 2 runs (216 to 217 atoms): 583 to 756 s each on 16 vCPUs (AMD EPYC).", "r²SCAN+SOC residual resistivity in our DFT code, 2 runs (64 to 65 atoms): 437 to 669 s each on 16 vCPUs (AMD EPYC).", "r²SCAN single point on the perfect supercell in our DFT code, 2 runs (64 to 216 atoms): 17 to 71 s each on 16 vCPUs (AMD EPYC).", "PBEsol single point on the perfect supercell in our DFT code (216 atoms): 71 s on 16 vCPUs (AMD EPYC).", "RPBE single point on the perfect supercell in our DFT code (216 atoms): 62 s on 16 vCPUs (AMD EPYC).", "r²SCAN stresses of the perfect crystal, for its volume, in our DFT code (1 atoms): 6 s on 8 vCPUs (AMD EPYC).", "PBEsol residual resistivity in our DFT code, in which at least one calculation stopped for want of memory: 496 s on 16 vCPUs (AMD EPYC).", "PBEsol residual resistivity in our DFT code (216 atoms): 24 s on one H200."]}